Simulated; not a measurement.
{"fragment": "CH3CH2O", "formula": "C2H5O", "covered_by": "PF3*, 3 in the cell, or 2.9 a nm²", "face": "Ir(111)", "about": "Part of a network of reactions for the thermal atomic layer deposition of Ir on itself. The slab was cut from the crystal at rev-vdW-DF2's lattice (a = 3.859 Å), and is 11.1 Å thick, with its lowest 67% of atoms held. In rev-vdW-DF2's tests of this slab with Cl, CO and an adatom, a finer k-mesh than the energies' moved an energy of adsorption by up to 0.02 eV (1.0%), a wider cell (where the site was the same) by 0.05 eV (2.3%), and more held layers by 0.06 eV (2.9%), where the percentages are of those energies' mean size.", "method": "Plane-wave PAW DFT in our DFT code. rev-vdW-DF2 made the structures and vibrations, from starts that learned potentials proposed, and r²SCAN+rVV10, optB88-vdW and RPBE are single points on those structures. optB88-vdW is close kin to rev-vdW-DF2, so their agreement shows little. RPBE has no dispersion, so it binds large fragments too weakly, to the slab and to each other. A star marks what is adsorbed. Energies are electronic, with no zero-point energy unless they say so. PET-MAD ran with D3 dispersion. The slab is Ir96, with its lowest 64 atoms held, in a cell of 1.03 nm² by 30 Å, with a dipole correction. Its k-mesh is 2×2 shifted for structures and 3×3 shifted for energies, which are extrapolated from a Gaussian smearing of 0.2 eV. Each energy had a search for lower electronic states. rev-vdW-DF2's also tested for a magnet, and the other methods have spin only where it found one. In a bond or a structure the slab's atoms are marked (s) and the layer's (l), and z is from the slab's highest atom under the layer alone. Atoms count as bonded within 1.22 times the sum of their covalent radii plus 0.1 Å, and hollows of different stacking aren't told apart. Wavenumbers are with the slab held still, so by the reduced mass the stretch of a bond to one of its atoms is too low, by up to about half where that atom is much the lighter. The layer is held still too, so the stretch of a heavy atom's bond to one of its light atoms can be several times too low. The layer's copies are spectators, and whatever the equation names is added to them. Every structure has that same count, which stay whole on the slab but are arranged anew, and its energy is taken against the layer alone, as its own search arranged it, which needn't be the lowest way. What is added can squeeze the spectators into the rest of a small cell, which can cost more than on a wide face at this coverage. Only a metal atom that is added, bare or in a complex, may bond to spectators, and not if one of its ligands is their like. Any other bond to one counts as another species, and so as another step. Whether such a layer would form, or last at a process's temperature, isn't tested here.", "the_layer_alone_in_rev-vdW-DF2": {"copies_by_their_bonds": {"P to 1 Ir": 3}}, "known_errors": ["Against 9 binding energies of H, O and small molecules on Ru, Rh and Ir, derived from measurements, the mean absolute error was 0.33 eV (29% of the mean size) in rev-vdW-DF2, 0.49 (43%) in r²SCAN+rVV10, 0.33 (29%) in optB88-vdW and 0.29 (25%) in RPBE. In rev-vdW-DF2, all of them were too strong. RPBE's error is mostly that of NH₃ and two alkanes, which it binds too weakly or not at all. In rev-vdW-DF2, 7 differences between them of over 0.2 eV (0.61 on average) were 25% off, and 100% had the right sign. So rev-vdW-DF2 missed our pass mark (0.2 eV and 25%, with differences under 50% off and 85% right in sign). Trends between faces are barely tested. No measured case had a halogen, a precursor or a large ligand, or was on Mo or a compound.", "That check is of clean faces. Among spectators only two values were checked, water's binding among O on Ru and CO's barrier to burning among O on Rh (with 0.44 of a layer, against the measured 0.5), and the mean absolute error was 0.18 eV (20% of the mean size) in rev-vdW-DF2, 0.33 (37%) in r²SCAN+rVV10, 0.18 (21%) in optB88-vdW and 0.27 (30%) in RPBE. These are too few for a pass.", "A lower arrangement may exist. A fragment that is no step's reactant has seldom had such a start.", "Of 161 random states and tops on covered faces, a search twice as long from another seed found one lower by over 0.1 eV for 29 (18%), by 1.12 eV at most, and only a higher one for 25. It found one for 1 of the 2 that had none.", "In 14 random cases with no spin in the narrower cells, VASP's r²SCAN+rVV10 gave the saddles' heights over their two ends within 0.008 eV of this program's on average (1.0% of their mean size), and 0.04 eV at worst."], "search": "The learned potential PET-MAD relaxed 72 starts, and then 32 changes to the lowest. Some were set aside, as it broke up (2 starts). Another learned potential relaxed the lowest again. DFT relaxed 5 of the proposed structures.", "reaction": "2 CH4(g) + H2O(g) → CH3CH2O* + 2.5 H2(g)", "its_energy_eV": {"covered": {"rev-vdW-DF2": 1.49, "r²SCAN+rVV10": 1.55, "optB88-vdW": 1.35, "RPBE": 2.72, "range": "1.37 eV, 77% of their mean size (0.20 eV without RPBE)", "signs": "agree"}, "clean": {"rev-vdW-DF2": 1.48, "r²SCAN+rVV10": 1.48, "optB88-vdW": 1.4, "RPBE": 2.64}}, "rise_from_the_clean_face_eV": {"rev-vdW-DF2": 0.01, "r²SCAN+rVV10": 0.07, "optB88-vdW": -0.05, "RPBE": 0.09, "range": "0.14 eV, of values near zero (0.12 eV without RPBE)", "signs": "differ"}, "in_rev-vdW-DF2": {"bonded": "O to 3 Ir", "bonded_on_the_clean_face": "O to 3 Ir", "bonds_to_the_slab_Å": {"O8–Ir(s)": [2.15, 2.19, 2.26]}, "own_bonds_Å": {"C1–H2": 1.1, "C1–H3": 1.1, "C1–H4": 1.1, "C1–C5": 1.51, "C5–H6": 1.1, "C5–H7": 1.1, "C5–O8": 1.46}, "bader_charge_e": -0.36, "bader_charges_e": {"C1": 0.02, "H2": 0.02, "H3": 0.02, "H4": 0.02, "C5": 0.44, "H6": 0.04, "H7": 0.04, "O8": -0.95}, "work_function_eV": {"the_layer_alone": 5.55, "with_it": 5.02}, "wavenumbers_cm-1": "72 83 125 189 219 275 339 487 794 834 974 1068 1116 1246 1324 1355 1423 1429 1444 2937 2942 2990 3012 3021", "to_the_nearest_spectators_Å": ["H6–F(l) 2.61", "H6–F(l) 2.72", "H3–F(l) 2.81"], "structure_Å": "C1 0.00 0.00 3.27; H2 -0.11 -0.04 4.36; H3 0.88 0.62 3.03; H4 -0.90 0.47 2.84; C5 0.18 -1.40 2.73; H6 1.07 -1.89 3.15; H7 -0.71 -2.03 2.91; O8 0.37 -1.37 1.29; Ir(s) -0.94 -0.56 -0.21; Ir(s) 0.44 -2.96 -0.22; Ir(s) 1.84 -0.56 -0.23; F(l) 3.32 -0.59 2.99; F(l) 2.57 -4.15 2.92; F(l) 2.46 2.94 2.94"}, "run_times": ["a search for a fragment's layers with the learned potential PET-MAD (128 atoms): 2,328 s on 16 vCPUs (AMD EPYC).", "anneals by molecular dynamics, and relaxations with a learned potential, and not DFT (108 atoms): 124 s on one shared H100.", "relaxations with a learned potential, and not DFT, 2 runs (108 to 116 atoms): 1 to 2 s each on one shared H100.", "rev-vdW-DF2 relaxation of a slab in our DFT code, 10 runs (108 to 116 atoms): 72 to 517 s each on 16 vCPUs (AMD EPYC, Intel Xeon).", "rev-vdW-DF2 single point on a slab in our DFT code, with a search for lower electronic states, 5 runs (108 to 116 atoms): 66 to 1,257 s each on 16 vCPUs (AMD EPYC, Intel Xeon).", "a search for a fragment's poses with the learned potential PET-MAD (104 atoms): 699 s on 16 vCPUs (AMD EPYC).", "a search for a fragment's poses among spectators with the learned potential PET-MAD (116 atoms): 682 s on 16 vCPUs (AMD EPYC).", "r²SCAN+rVV10 single point on a slab in our DFT code, with a search for lower electronic states, 2 runs (108 to 116 atoms): 377 to 870 s each on 16 vCPUs (Intel Xeon).", "optB88-vdW single point on a slab in our DFT code, with a search for lower electronic states, 2 runs (108 to 116 atoms): 143 to 170 s each on 16 vCPUs (Intel Xeon).", "RPBE single point on a slab in our DFT code, with a search for lower electronic states, 2 runs (108 to 116 atoms): 60 to 195 s each on 16 vCPUs (AMD EPYC, Intel Xeon).", "rev-vdW-DF2 force constants of an adsorbate by finite differences in our DFT code, 2 runs (116 atoms): 1,242 to 1,380 s each on 16 vCPUs (Intel Xeon)."]}